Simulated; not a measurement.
{"formula": "Mn4Rh4Pt5", "space_group": "I4/m", "property": "relaxed structure and formation energy", "method": {"name": "r²SCAN", "program": "dft", "known_error": "On magnetic metals in our tests, it missed measured formation enthalpies by 0.08 eV per atom and volumes by 2% on average. Its competing phases and elements may have used any of our builds. Put on one zero, their energies agreed within 0.13 meV per atom in nine of ten, but about one magnetic run in fifty ended in another state."}, "notes": ["A learned potential took the relaxation's first steps, and DFT finished it. No distortion of lower symmetry was looked for, except any that an order of spins or orbitals brings, so the crystal may be unstable against one.", "The values with spin–orbit coupling rest on a further run, with no atom moved and the spins started along c. All the others leave it out.", "The hull is built from a list of measured and predicted phases of these elements, in the same method. Most of those were relaxed by a learned potential and then loosely by DFT, which in a few left the potential's cell as it was.", "In our tests the cohesive energies of 22 transition metals missed by 0.4 eV per atom on average, and a compound carries its elements' errors in proportion.", "The states at the Fermi level are averaged over about 0.1 eV.", "A label such as Pt1 counts that element's sites, in the structure's order.", "The formation energy is relative to antiferromagnetic δ-Mn (lower in r²SCAN than its usual form), fcc Rh and fcc Pt.", "Our list of phases has no other structure of this formula, so none was compared.", "r²SCAN can give a metal moments that are too large, or that the real one lacks, and can choose the wrong order."], "structure": {"cell": {"a": 9.834, "c": 3.877}, "sites": [["Mn", "8h", 0.15, 0.232, 0], ["Rh", "8h", 0.0763, 0.6132, 0], ["Pt", "2a", 0, 0, 0], ["Pt", "8h", 0.304, 0.4559, 0]], "relaxed_in": "r²SCAN", "before_relaxation": {"source": "a calculated one from the Alexandria database", "space_group": "I4/m", "cell": {"a": 9.871, "c": 3.911}, "sites": [["Mn", "8h", 0.1442, 0.2324, 0], ["Rh", "8h", 0.0808, 0.6123, 0], ["Pt", "2a", 0, 0, 0], ["Pt", "8h", 0.3051, 0.45, 0]]}}, "values": {"formation_energy_eV_per_atom": -0.421, "energy_above_hull_meV_per_atom": 69, "cohesive_energy_eV_per_atom": 5.27, "band_gap_eV": 0.0, "states_at_fermi_level_per_eV_per_atom": 0.85, "unenhanced_sommerfeld_coefficient_mJ_per_K2_per_mol_of_atoms": 1.99, "density_g_per_cm3": 14.23, "volume_Å3_per_atom": 14.42, "magnetic_order": "antiferromagnetic", "kind_of_order_is_decided_in_this_method": true, "net_moment_μB_per_formula_unit": 0.0, "formation_energy_with_spin_orbit_eV_per_atom": -0.412, "band_gap_with_spin_orbit_eV": 0.0, "states_at_fermi_level_with_spin_orbit_per_eV_per_atom": 0.86, "dimensions_of_bonding": 3, "is_polar": false, "nearest_neighbours_Å": {"Mn–Pt": 2.67, "Rh–Rh": 2.68}, "neighbours": {"Mn": "6 Pt (1 at 2.67, 3 at 2.72 and 2 at 2.74 Å), 4 Rh (1 at 2.70, 2 at 2.73 and 1 at 2.79 Å) and 2 Mn at 2.78 Å [cuboctahedron]", "Rh": "5 Rh (1 at 2.68 and 4 at 2.71 Å), 4 Mn (1 at 2.70, 2 at 2.73 and 1 at 2.79 Å) and 3 Pt at 2.72 Å [cuboctahedron]", "Pt1": "4 Mn at 2.72 Å and 8 Pt at 2.77 Å [cuboctahedron]", "Pt2": "5 Mn (1 at 2.67, 2 at 2.72 and 2 at 2.74 Å), 3 Rh at 2.72 Å and 4 Pt (2 at 2.77 and 2 at 2.79 Å) [cuboctahedron]"}, "lowest_mixture_of_other_formulas": [{"formula": "MnPt", "space_group": "P4/mmm", "share_of_atoms": 0.385, "formation_energy_eV_per_atom": -0.76, "structure_is_from": "the Materials Project"}, {"formula": "Mn3Pt5", "space_group": "Cmmm", "share_of_atoms": 0.308, "formation_energy_eV_per_atom": -0.642, "structure_is_by_analogy": true}, {"formula": "Rh", "share_of_atoms": 0.308}], "energy_above_that_mixture_meV_per_atom": 69}, "run_times": {"relaxation_and_ground_state": ["The learned potential PET-OMat, first guess at the structure, which DFT may not use (13 atoms): 27 s on 4 vCPUs (AMD EPYC).", "r²SCAN single point, 3 runs (13 atoms, spin-polarised): from 20 s (160 k-points, light settings) to 27 s (192 k-points, light settings) on 4 vCPUs (Intel Xeon), summing to 74 s.", "r²SCAN single point, 11 runs (spin-polarised): from 10 s (13 atoms, 160 k-points, light settings) to 75 s (26 atoms, 96 k-points, light settings) on 16 vCPUs (Intel Xeon), summing to 6.4 min.", "r²SCAN relaxation, 2 runs (spin-polarised, 6 steps): 36 s (13 atoms, 192 k-points) and 54 s (26 atoms, 108 k-points) on 16 vCPUs (Intel Xeon).", "r²SCAN single point with band energies (26 atoms, 252 k-points, bands at 104 k-points, spin-polarised): 1.8 min on 16 vCPUs (Intel Xeon).", "r²SCAN single point with density of states (26 atoms, 72 k-points, 576-point k-mesh for the density of states, spin-polarised): 62 s on 16 vCPUs (Intel Xeon).", "r²SCAN+SOC single point with density of states (26 atoms, 72 k-points, 576-point k-mesh for the density of states): 4.5 min on 16 vCPUs (Intel Xeon).", "Together these used 4.1 vCPU-hours."]}}